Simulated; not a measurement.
{"formula": "CeNi2Al3", "space_group": "P6/mmm", "property": "sound speeds, the Debye temperature, and rough estimates of the thermal conductivity", "method": {"name": "Christoffel's equation for sound, starting from the crystal as relaxed in vdW-DF-cx", "program": "VASP 6.6.1", "in_general": "The elastic constants, from strained cells in the ground state's own method, give the speeds and the Debye temperature. Cahill's model gives the conductivity of a glass, and Slack's formula a rough one for the crystal, with no scattering calculated and the anharmonicity guessed from Poisson's ratio. In our test on 51 measured crystals, with r²SCAN's elastic constants, Slack's was typically off by a factor of 2.6, either way. The ground state's own program gives the stresses. Our own scripts fit the elastic constants to them, and apply the published formulas."}, "structure": {"cell": {"a": 5.253, "c": 4.008}, "sites": [["Ce", "1a", 0, 0, 0], ["Ni", "2c", "1/3", "2/3", 0], ["Al", "3g", 0.5, 0, 0.5]], "relaxed_in": "vdW-DF-cx", "starting_structure": "a calculated one from the Materials Project"}, "values": {"longitudinal_sound_speed_of_a_polycrystal_in_km/s": null, "shear_sound_speed_of_a_polycrystal_in_km/s": null, "Debye_mean_of_the_sound_speeds_in_km/s": null, "highest_sound_speed_in_any_direction_in_km/s": null, "lowest_sound_speed_in_any_direction_in_km/s": null, "acoustic_impedance_of_a_polycrystal_in_MRayl": null, "Debye_temperature_from_the_elastic_constants_in_K": null, "least_lattice_thermal_conductivity_at_300_K_by_Cahill's_model_in_W/(m_K)": null, "lattice_thermal_conductivity_at_300_K_by_Slack's_formula_in_W/(m_K)": null}, "notes_on_the_results": {"notes": ["Sound, from the elastic constants by VASP's vdW-DF-cx: not settled. The energy jumps in a strained cell, as it does where the electrons end in another state, so the stresses give no reliable elastic constants."]}, "run_times": {"this_calculation": ["The learned potential PET-OMat, finite-difference Hessian to precondition DFT's relaxation, 4 runs (6 atoms): 1 to 10 s each on 4 vCPUs (Intel Xeon), summing to 22 s.", "VASP, vdW-DF-cx relaxation in a fixed cell for the elastic constants, 4 runs (6 atoms, 2,873 k-points): from 4.8 min (1 step) to 35 min (2 steps) on 16 vCPUs, summing to 86 min.", "Together these used 23 vCPU-hours."]}}